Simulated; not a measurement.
{"formula": "La6Mg23Ru", "space_group": "Fm-3m", "property": "Mössbauer parameters", "of": {"nucleus": "99Ru"}, "method": {"name": "r²SCAN", "program": "dft", "known_error": "In our tests its isomer shifts missed 11 measured ones by 0.06 mm/s on average, of a range of 1.9."}, "notes": ["The parameters are for atoms at rest. Velocities are for the γ ray of 89.4 keV.", "The isomer shift is against Ru metal, from the density at the nucleus by a straight line that is fitted to the measured shifts of 11 sites. Four of those are complex ions, which we calculated in salts of our own choice."], "values": {"sites": {"Ru": {"isomer_shift_mm_per_s": 0.53, "quadrupole_coupling_mm_per_s": 0}}}, "structure": {"cell": {"a": 14.637}, "sites": [["La", "24e", 0.3042, 0, 0], ["Mg", "4a", 0, 0, 0], ["Mg", "24d", 0, 0.25, 0.25], ["Mg", "32f", 0.1213, 0.1213, 0.1213], ["Mg", "32f", 0.3263, 0.3263, 0.3263], ["Ru", "4b", 0.5, 0.5, 0.5]], "relaxed_in": "r²SCAN", "starting_structure": "a calculated one from the Alexandria database"}, "ground_state": {"method": "r²SCAN", "program": "dft", "energy_above_hull_meV_per_atom": 0, "magnetic_order": "none"}, "notes_on_the_results": {"notes": ["By Löwdin's projections, Ru's d orbitals hold 7.54 electrons. These counts move charge from anions to cations, so they compare only between sites with like neighbours, and to about 0.03 electron."]}, "run_times": {"this_property": ["r²SCAN single point with electric field gradients (30 atoms, 5×5×5 k-mesh): 14 s on 16 vCPUs (Intel Xeon).", "r²SCAN single point with electric field gradients (30 atoms, 4×4×4 k-mesh): 48 s on 4 vCPUs (Intel Xeon).", "r²SCAN single point (30 atoms, 5×5×5 k-mesh): 28 s on 16 vCPUs (Intel Xeon).", "Together these used 14 vCPU-minutes."]}}